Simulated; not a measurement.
{"series": "A molecule parts over two of the surface's atoms (the proton's relay: none; the surface: AlN(0001), with three F for every four top Al atoms; the site: 2; the cation's halogens: F; the atoms to which its halves are drawn: Al and N)", "what_changes": "the etchant", "about": "These values are gathered from the members' own records, and the series may have further members that aren't given here. A pair of members is compared in the methods that have both. The methods disagree on it if two put it in opposite orders, each by more than any stated margin, and it's otherwise too close to tell if one is within that margin. Signs are counted likewise. A percentage is null where the mean size is within the margin. Agreement between methods doesn't show that they're right.", "quantities": [{"quantity": "the adsorption energy, in eV", "methods_and_checks": ["Plane-wave PAW DFT on slabs in VASP 6.6.1, with no zero-point terms. A learned potential proposed the structures, r²SCAN+rVV10 converged them, and any other method is a single point on those. This sort of step hasn't been checked against measurements. Where 17 saddles from the same search were set against experiments, mostly for small molecules on silicon and metals, r²SCAN+rVV10's energy from the gas was off by 0.38 eV on average (70% of their mean size), and too low in 16. These checks, and any counts of repeated searches, are from calculations in our DFT code, another code. The quickest 26 of 28 steps that were searched afresh in both codes had the same sort of outcome, though in one a search found only a part of the path. Their r²SCAN+rVV10 barriers and other energies differed by a mean 0.018 eV (under 2%), and by at most 0.05 eV but for two reaction energies (0.13 and 0.28 eV), whose searches probably found different products. The other 2 weren't compared. RPBE has no dispersion term, so can put a state that dispersion binds, as it does a large adsorbed molecule, far too high. The methods' agreement is therefore also counted without it."], "members": [{"member": "HCl", "note": "Its own record lists a doubt. Its path starts after some of the surface's atoms have changed their bonds, whose barrier wasn't calculated. On its path the gas has already split at other atoms by intermediate 1, at -0.95 eV in r²SCAN+rVV10, and the way on to the named cation is uphill. In its path's product the new halogen lies nearer to a second cation, Al89.", "r²SCAN+rVV10": -1.22, "HSE06-D3(BJ)": -1.2, "rev-vdW-DF2": -0.96, "RPBE": -0.41}, {"member": "HF", "note": "Its own record lists a doubt. Its path starts after some of the surface's atoms have changed their bonds, whose barrier wasn't calculated.", "r²SCAN+rVV10": -1.56, "HSE06-D3(BJ)": -1.39, "rev-vdW-DF2": -1.3, "RPBE": -0.84}], "agreement": {"margin": 0.03, "all methods but RPBE": {"on_each_member's_sign": {"agree": 2, "disagree": 0}, "on_each_pair's_order": {"agree": 1, "disagree": 0}}, "all methods": {"on_each_member's_sign": {"agree": 2, "disagree": 0}, "on_each_pair's_order": {"agree": 1, "disagree": 0}}, "HSE06-D3(BJ) against r²SCAN+rVV10": {"on_each_member's_sign": {"agree": 2, "disagree": 0}, "on_each_pair's_order": {"agree": 1, "disagree": 0}, "mean_difference": 0.095, "mean_absolute_difference_as_percent_of_the_mean_size": 6.8, "mean_absolute_difference_in_changes_between_members_as_percent_of_their_mean_size": 44.1}, "rev-vdW-DF2 against r²SCAN+rVV10": {"on_each_member's_sign": {"agree": 2, "disagree": 0}, "on_each_pair's_order": {"agree": 1, "disagree": 0}, "mean_difference": 0.26, "mean_absolute_difference_as_percent_of_the_mean_size": 18.7, "mean_absolute_difference_in_changes_between_members_as_percent_of_their_mean_size": 0.0}, "RPBE against r²SCAN+rVV10": {"on_each_member's_sign": {"agree": 2, "disagree": 0}, "on_each_pair's_order": {"agree": 1, "disagree": 0}, "mean_difference": 0.765, "mean_absolute_difference_as_percent_of_the_mean_size": 55.0, "mean_absolute_difference_in_changes_between_members_as_percent_of_their_mean_size": 26.5}}}, {"quantity": "the reaction energy, in eV", "methods_and_checks": ["Plane-wave PAW DFT on slabs in VASP 6.6.1, with no zero-point terms. A learned potential proposed the structures, r²SCAN+rVV10 converged them, and any other method is a single point on those. This sort of step hasn't been checked against measurements. Where 17 saddles from the same search were set against experiments, mostly for small molecules on silicon and metals, r²SCAN+rVV10's energy from the gas was off by 0.38 eV on average (70% of their mean size), and too low in 16. These checks, and any counts of repeated searches, are from calculations in our DFT code, another code. The quickest 26 of 28 steps that were searched afresh in both codes had the same sort of outcome, though in one a search found only a part of the path. Their r²SCAN+rVV10 barriers and other energies differed by a mean 0.018 eV (under 2%), and by at most 0.05 eV but for two reaction energies (0.13 and 0.28 eV), whose searches probably found different products. The other 2 weren't compared. RPBE has no dispersion term, so can put a state that dispersion binds, as it does a large adsorbed molecule, far too high. The methods' agreement is therefore also counted without it."], "members": [{"member": "HCl", "note": "Its own record lists a doubt. Its path starts after some of the surface's atoms have changed their bonds, whose barrier wasn't calculated. On its path the gas has already split at other atoms by intermediate 1, at -0.95 eV in r²SCAN+rVV10, and the way on to the named cation is uphill. It's to the lowest product found, which is at another bond or site than the path. The lowest product also has Al85–F114 and Al87–F110 formed, and N79–Al92 parted, which its energy includes. The lowest product found is another form of *AlF–Cl + H (on 1 N).", "r²SCAN+rVV10": -1.3, "HSE06-D3(BJ)": -1.18, "rev-vdW-DF2": -1.03, "RPBE": -0.25}, {"member": "HF", "note": "Its own record lists a doubt. Its path starts after some of the surface's atoms have changed their bonds, whose barrier wasn't calculated. Its path ends as *AlF–F + H (on 1 N). It's to the lowest product found, which is at another bond or site than the path. The path's own is -1.14 eV in r²SCAN+rVV10. The lowest product also has Al85–F114 formed, and N79–Al92 parted, which its energy includes.", "r²SCAN+rVV10": -1.56, "HSE06-D3(BJ)": -1.32, "rev-vdW-DF2": -1.22, "RPBE": -0.63}], "agreement": {"margin": 0.03, "all methods but RPBE": {"on_each_member's_sign": {"agree": 2, "disagree": 0}, "on_each_pair's_order": {"agree": 1, "disagree": 0}}, "all methods": {"on_each_member's_sign": {"agree": 2, "disagree": 0}, "on_each_pair's_order": {"agree": 1, "disagree": 0}}, "HSE06-D3(BJ) against r²SCAN+rVV10": {"on_each_member's_sign": {"agree": 2, "disagree": 0}, "on_each_pair's_order": {"agree": 1, "disagree": 0}, "mean_difference": 0.18, "mean_absolute_difference_as_percent_of_the_mean_size": 12.6, "mean_absolute_difference_in_changes_between_members_as_percent_of_their_mean_size": 46.2}, "rev-vdW-DF2 against r²SCAN+rVV10": {"on_each_member's_sign": {"agree": 2, "disagree": 0}, "on_each_pair's_order": {"agree": 1, "disagree": 0}, "mean_difference": 0.305, "mean_absolute_difference_as_percent_of_the_mean_size": 21.3, "mean_absolute_difference_in_changes_between_members_as_percent_of_their_mean_size": 26.9}, "RPBE against r²SCAN+rVV10": {"on_each_member's_sign": {"agree": 2, "disagree": 0}, "on_each_pair's_order": {"agree": 1, "disagree": 0}, "mean_difference": 0.99, "mean_absolute_difference_as_percent_of_the_mean_size": 69.2, "mean_absolute_difference_in_changes_between_members_as_percent_of_their_mean_size": 46.2}}}]}